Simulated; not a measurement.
{"formula": "VAuAl", "space_group": "P4/nmm", "property": "surface energy and work function", "of": {"face": "(1 0 0)", "termination": "VAuAl, with VAuAl at 1.60 Å beneath it as cut"}, "method": {"name": "r²SCAN on a slab", "program": "dft", "known_error": "In our r²SCAN tests on four faces of Fe and Ni, work functions were 0.25 to 1.0 eV too low, and Fe's mean surface energy matched measurement; other magnets' are untested."}, "notes": ["The slab was started in the crystal's magnetic order, and no other was tried at the face.", "The surface stress is rough: in our test on one face of a metal, it went from 0.8 to 1.9 N/m with the mesh and the thickness.", "The moments are sizes, for each element's outermost atoms, however deep those lie. Each is within a sphere whose radius is about 0.4 of its atom's shortest bond, so a change in that bond at the face changes the value by that alone.", "The slab is bare and stoichiometric. A learned potential (PET-OMat) chose its cut and starting positions, from which r²SCAN relaxed it. A reconstruction may have been missed, and no other thickness was tried.", "The values leave out spin–orbit coupling."], "caution": "The crystal's structure or ground state is in some doubt; see the notes after the results.", "values": {"surface_energy_J_per_m2": 1.76, "work_function_eV": 3.92, "tensile_surface_stress_averaged_over_directions_N_per_m": 1.0, "outer_atoms_move_out_from_slab_middle_A": {"V": -0.02, "Au": -0.1, "Al": -0.1}, "moment_within_spheres_of_topmost_atoms_μB": {"V": 2.05}, "their_moment_within_spheres_in_the_crystal_μB": {"V": 1.12}}, "structure": {"origin_choice": 2, "cell": {"a": 3.202, "c": 8.977}, "sites": [["V", "2c", 0.25, 0.25, 0.0625], ["Au", "2c", 0.25, 0.25, 0.3878], ["Al", "2c", 0.25, 0.25, 0.7635]], "relaxed_in": "r²SCAN", "starting_structure": "a calculated one from the Alexandria database", "slab": {"atoms": 24, "thickness_A": 12.8, "surface_cell": {"a": 3.2, "b": 8.98, "gamma": 90.0}}}, "ground_state": {"method": "r²SCAN", "program": "dft", "energy_above_hull_meV_per_atom": 67, "magnetic_order": "antiferromagnetic"}, "notes_on_the_results": {"notes": ["The cut breaks 13.9 Au–Al (2.64 Å), 13.9 Au–Au (3.03 to 3.20 Å), 13.9 V–Al (2.75 Å) and 13.9 V–V (2.53 to 3.20 Å) bonds per nm², for the two new faces together.", "Another cut of this face gives 1.72 J/m².", "The remaining notes are on the crystal's structure and ground state.", "The crystal lies 67 meV per atom above another structure of this formula, one from our own calculations in space group P6_3/mmc.", "Only some starts reach its moments, and DFT often gives such a metal moments that the real one lacks, so this one's may not be real."]}, "run_times": {"this_property": ["The learned potential PET-OMat, first guess at the structure, which DFT may not use (6 atoms): 11 s on 4 vCPUs (AMD EPYC).", "The learned potential PET-OMat, screening and relaxations of candidate slabs, 3 runs (at most 96 atoms): from 27 s (1 face) to 1.9 min (14 faces) on 16 vCPUs (Intel Xeon), summing to 2.9 min.", "r²SCAN relaxation in a fixed cell, 5 runs (spin-polarised, cell with vacuum): from 19 s (12 atoms, 144 k-points, 4 steps) to 2.7 min (48 atoms, 36 k-points, 7 steps) on 16 vCPUs (AMD EPYC), summing to 6.7 min.", "r²SCAN single point, 9 runs (spin-polarised): from 16 s (12 atoms, 289 k-points, cell with vacuum) to 2.8 min (48 atoms, 68 k-points, cell with vacuum) on 16 vCPUs (AMD EPYC), summing to 9.4 min.", "Together these used 5.1 vCPU-hours.", "These runs were for 5 cuts of its faces together."]}}